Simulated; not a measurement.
{"formula": "SrCuInP2", "space_group": "C2/m", "property": "electric field gradients and quadrupole couplings", "method": {"name": "r²SCAN", "program": "dft", "known_error": "In our tests on 74 crystals, 83 quadrupole couplings of various elements lay typically 10% from the measured ones, and within 25% four times in five, though small ones can be far off."}, "notes": ["The gradients are for atoms at rest. Vzz is the tensor's principal value of largest size. A coupling is the size of eQVzz/h, for the isotope's tabulated quadrupole moment Q (Stone, IAEA, INDC(NDS)-0833, 2021). A site's number counts its element's sites in the structure's order.", "Spin–orbit coupling is left out, which can move the gradients at and beside In. In our tests it moved some heavy elements' by next to nothing, and Bi's in Bi₂Se₃ by over half."], "caution": "Some of these results are doubtful; see the notes after them.", "values": {"sites": {"Sr": {"Vzz_1e21_V_per_m2": 3.07, "asymmetry": 0.97, "isotope": "87Sr", "quadrupole_coupling_size_MHz": 22.7, "highest_NQR_line_MHz": 3.47}, "Cu": {"Vzz_1e21_V_per_m2": 10.8, "asymmetry": 0.05, "Vzz_axis": "at 87° to its shortest bond (to P)", "isotope": "63Cu", "quadrupole_coupling_size_MHz": 57.2, "highest_NQR_line_MHz": 28.6}, "In": {"Vzz_1e21_V_per_m2": 23.2, "asymmetry": 0.31, "isotope": "115In", "quadrupole_coupling_size_MHz": 432, "highest_NQR_line_MHz": 71.5}, "P1": {"Vzz_1e21_V_per_m2": -3.93, "asymmetry": 0.55}, "P2": {"Vzz_1e21_V_per_m2": 5.39, "asymmetry": 0.11}}}, "structure": {"cell": {"a": 15.069, "b": 4.085, "c": 8.102, "beta": 103.67}, "sites": [["Sr", "4i", 0.2164, 0, 0.2324], ["Cu", "4i", 0.1216, 0, 0.5548], ["In", "4i", 0.4607, 0, 0.2651], ["P", "4i", 0.1346, 0, 0.8498], ["P", "4i", 0.3748, 0, 0.5817]], "relaxed_in": "r²SCAN", "starting_structure": "a calculated one from the Alexandria database"}, "ground_state": {"method": "r²SCAN", "program": "dft", "energy_above_hull_meV_per_atom": 92, "magnetic_order": "none"}, "notes_on_the_results": {"notes": ["By Löwdin's projections, Cu's d orbitals hold 9.75 electrons, and dxy + dx²−y² − (dxz + dyz)/2 − dz² is −0.06, with z along the axis of Vzz. These counts move charge from anions to cations, so they compare only between sites with like neighbours, and to about 0.03 electron. A positive imbalance makes Vzz more positive, but uneven p orbitals, which aren't counted, often outweigh it.", "Where the asymmetry is near 1, Vzz's sign and axis say little.", "The remaining notes are on the crystal's structure and ground state.", "At its size, the gap in r²SCAN is typically 20 to 40% too narrow, by our tests, and can be under half the real one."]}, "run_times": {"this_property": ["r²SCAN single point with electric field gradients (10 atoms, 160 k-points): 19 s on 4 vCPUs (AMD EPYC).", "r²SCAN single point (10 atoms, 160 k-points): 27 s on 4 vCPUs (AMD EPYC).", "Together these used 3.1 vCPU-minutes."]}}